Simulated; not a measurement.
{"formula": "Cr2IrC", "space_group": "R3m", "property": "magnetocrystalline anisotropy and orbital moments", "method": {"name": "r²SCAN with spin–orbit coupling, in the projected form, by second variation, summed by tetrahedra", "program": "dft", "known_error": "On 20 ferromagnetic metals in our tests, given their measured structures and orders, it had the measured easy direction for 16 and the anisotropy constant within a factor of two for 10, but another order can reverse its sign. r²SCAN has no unique form for spins that can tilt. On 60 random magnets with small cells, in the DFT code but with smearing, older PAW data and coarser k-meshes, the spin–orbit part in its multicollinear form, which we trust less, differed from the projected form's by a median of 21%, and had the other sign for 6. In the projected form, second variation came within 10% of self-consistent runs for 56 of the 58 of those that had both."}, "notes": ["With so heavy an element, second variation can be a third off a self-consistent result.", "The anisotropy is for 0 K, and includes the dipolar energy. We haven't tested the orbital moments against measurements.", "The remaining notes are on the crystal's structure and ground state.", "r²SCAN puts the magnetic metals Cr, Fe and Co too low in energy beside many of their compounds, so one that has been made can seem unstable, most of all where that element is among its competing phases.", "r²SCAN can give a metal moments that are too large, or that the real one lacks, and can choose the wrong order."], "caution": "The crystal's structure or ground state is in some doubt; see the notes after the results.", "structure": {"cell": {"a": 2.774, "c": 19.538}, "sites": [["Cr", "3a", 0, 0, 0], ["Cr", "3a", 0, 0, 0.2169], ["Ir", "3a", 0, 0, 0.4434], ["C", "3a", 0, 0, 0.6056]], "relaxed_in": "r²SCAN", "starting_structure": "a calculated one from the Alexandria database"}, "values": {"anisotropy_constant_MJ_per_m3": 2.91, "anisotropy_energy_meV_per_magnetic_atom": 0.79, "easy_axis": "[1 0.50 −0.08]", "hard_axis": "[1 0.50 0.19]", "direction_is_clear_of_the_k_point_error": true, "orbital_moments_μB": {"spins along [1 0.50 −0.08]": {"Cr1": 0.019, "Cr2": 0.003, "Ir": 0.031}, "spins along b": {"Cr1": 0.022, "Cr2": 0.003, "Ir": 0.014}}}, "ground_state": {"method": "r²SCAN", "program": "dft", "energy_above_hull_meV_per_atom": 57, "magnetic_order": "antiferromagnetic"}, "notes_on_the_results": {"notes": ["In the calculated order, spins are opposed in 2/3 of the Cr1–Cr1 pairs at 2.77 Å. An element's sites are numbered as they come in the structure. The real crystal's pattern can be another.", "Spin–orbit coupling is added to the collinear state by second variation. In r²SCAN the spin moments within atomic spheres are Cr1 ±1.64, Cr2 ±0.25, Ir ±0.04, C ±0.05 μB.", "The easiest direction is [1 0.50 −0.08]. Spins along b cost 0.79 meV per magnetic atom more, and along [1 0.50 0.19], the hardest, 1.33. The barrier between the first two is K = 2.91 MJ/m³, to within about 0.16 from the k-points and how they are summed. The order has less symmetry than the crystal, and this is for the domain whose spins are reversed by the shortest step along [110] and kept by that along b.", "In meV per magnetic atom, the energy along b less that along [1 0.50 −0.08] is made of +0.84 from spin–orbit coupling in second variation with smearing, −0.02 from removing the smearing and −0.03 from the dipolar fields between the atoms (without a sample's shape). Half the change in each element's spin–orbit energy is Cr +0.18, Ir +0.60, C +0.00. That splits what two elements cause together equally between them, and would add up to the first part if second order were exact.", "Orbital moments are means over a site's atoms, projected on orthogonalised (Löwdin) atomic orbitals, in second variation, and positive where parallel to the atom's spin.", "The dipolar part is summed over the spin density of the run without spin–orbit coupling. It leaves out each atom's field on itself, taking an atom to be all the points that lie nearest to it.", "In its projected form, r²SCAN sees the spin density only along the direction that is being tested, so a tilt of the spins away from that direction has no exchange field.", "The finest k-mesh has 3,456 points. The directions' energies are summed on it by tetrahedra, which have no smearing but converge more slowly with the k-mesh. The density, the spin and orbital moments and the elements' shares have a Gaussian smearing of 0.1 eV. The PAW data and the cutoff, of 627 eV, are the defaults of the DFT code.", "The remaining notes are on the crystal's structure and ground state.", "In its magnetic order, a distortion shifts atoms by up to 0.02 Å, which is averaged out in the structure that is given."]}, "run_times": {"this_property": ["r²SCAN single point (8 atoms, 432 k-points, spin-polarised): 65 s on 4 vCPUs (Intel Xeon).", "NumPy and SciPy, dipolar sum over the spin density: 3 s on 4 vCPUs (Intel Xeon).", "r²SCAN single point with force-theorem magnetic anisotropy, continued from the converged state (8 atoms, 432 k-points, 3,456-point k-mesh for the non-self-consistent bands, spin-polarised): 9.3 min on 4 vCPUs (Intel Xeon).", "Together these used 42 vCPU-minutes."]}}